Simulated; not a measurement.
{"formula": "MgFeRhIr", "space_group": "F-43m", "property": "plasma frequency and Fermi velocity", "method": {"name": "r²SCAN", "program": "The DFT code and BoltzTraP2 26.3.1", "known_error": "In our tests on 28 metals, its plasma frequencies missed the measured ones by 13% in the median and were mostly too high, most of all in the magnets Fe and FeSn, at 1.7 and 2.6 times the measured."}, "notes": ["BoltzTraP2 interpolated the bands from 120 irreducible k-points. The sums over the Fermi surface are at 300 K, without spin–orbit coupling. The plasma frequency is Drude's, unscreened. All electrons are taken to have one mean free path λ, which isn't calculated. Correlations that make electrons heavier are left out.", "These are the figures of the magnetic order that is given, and can change much with that order.", "The remaining notes are on the crystal's structure and ground state.", "r²SCAN puts the magnetic metals Cr, Fe and Co too low in energy beside many of their compounds, so one that has been made can seem unstable, most of all where that element is among its competing phases.", "r²SCAN can give a metal moments that are too large, or that the real one lacks, and can choose the wrong order."], "values": {"plasma_frequency_eV": 5.24, "rms_fermi_velocity_1e5_m_per_s": 6.45, "resistivity_times_mean_free_path_1e-16_ohm_m2": 12.4, "spin_polarisation_of_current_percent": 69}, "structure": {"cell": {"a": 6.059}, "sites": [["Mg", "4a", 0, 0, 0], ["Fe", "4b", 0.5, 0.5, 0.5], ["Rh", "4c", 0.25, 0.25, 0.25], ["Ir", "4d", 0.75, 0.75, 0.75]], "relaxed_in": "r²SCAN", "starting_structure": "a calculated one from the Alexandria database"}, "ground_state": {"method": "r²SCAN", "program": "dft", "energy_above_hull_meV_per_atom": 14, "magnetic_order": "ferromagnetic"}, "notes_on_the_results": {"notes": ["The mean plasma frequency is 4.82 eV for the majority spin and 2.06 eV for the minority spin, which add in squares. In these sums the two spins have 0.23 and 0.12 states per eV and atom, with root-mean-square velocities of 7.33 and 4.30 × 10⁵ m/s. With one relaxation time, the current's spin polarisation is 69%, in favour of the majority spin."]}, "run_times": {"this_property": ["r²SCAN single point with band energies, 3 runs (4 atoms, 16×16×16 k-mesh, spin-polarised): from 21 s (bands at 56 k-points) to 42 s (bands at 320 k-points) on 4 vCPUs (AMD EPYC), summing to 91 s.", "BoltzTraP2, band interpolation and Boltzmann transport, 2 runs (4 atoms, 6 bands): 20 s (56 irreducible k-points) and 22 s (120 irreducible k-points) on 4 vCPUs (AMD EPYC).", "Together these used 8.9 vCPU-minutes."]}}